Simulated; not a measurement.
{"formula": "ScHf2Fe", "space_group": "Cmcm", "property": "plasma frequency and Fermi velocity", "method": {"name": "r²SCAN", "program": "The DFT code and BoltzTraP2 26.3.1", "known_error": "In our tests on 28 metals, its plasma frequencies missed the measured ones by 13% in the median and were mostly too high, most of all in the magnets Fe and FeSn, at 1.7 and 2.6 times the measured."}, "notes": ["BoltzTraP2 interpolated the bands from 786 irreducible k-points. The sums over the Fermi surface are at 300 K, without spin–orbit coupling. The plasma frequency is Drude's, unscreened. All electrons are taken to have one mean free path λ, which isn't calculated. Correlations that make electrons heavier are left out.", "These are the figures of the magnetic order that is given, and can change much with that order.", "The remaining notes are on the crystal's structure and ground state.", "r²SCAN puts the magnetic metals Cr, Fe and Co too low in energy beside many of their compounds, so one that has been made can seem unstable, most of all where that element is among its competing phases.", "r²SCAN can give a metal moments that are too large, or that the real one lacks, and can choose the wrong order."], "structure": {"cell": {"a": 3.387, "b": 11.139, "c": 8.391}, "sites": [["Sc", "4c", 0, 0.0615, 0.25], ["Hf", "8f", 0, 0.3595, 0.0595], ["Fe", "4c", 0, 0.7546, 0.25]], "relaxed_in": "r²SCAN", "starting_structure": "a calculated one from the Alexandria database"}, "values": {"plasma_frequency_eV": 2.16, "rms_fermi_velocity_1e5_m_per_s": 1.98, "resistivity_times_mean_free_path_1e-16_ohm_m2": 22.6, "lowest_plasma_frequency_eV": 1.35, "highest_plasma_frequency_eV": 3.18, "resistivity_times_mean_free_path_along_best_axis_1e-16_ohm_m2": 11.2, "resistivity_times_mean_free_path_along_worst_axis_1e-16_ohm_m2": 53.3}, "ground_state": {"method": "r²SCAN", "program": "dft", "energy_above_hull_meV_per_atom": 111, "magnetic_order": "antiferromagnetic"}, "notes_on_the_results": {"notes": ["The plasma frequency is 3.18 eV along a, 1.45 along c and 1.35 along b, with a root mean square of 2.16. On their own k-mesh, these sums have 0.90 states per eV and atom at the Fermi level.", "The resistivity times λ is 11.2 × 10⁻¹⁶ Ω m² along a, 41.1 along c and 53.3 along b, with a harmonic mean of 22.6."]}, "run_times": {"this_property": ["r²SCAN single point with band energies, 8 runs (16 atoms, 324 k-points, spin-polarised): from 43 s (bands at 50 k-points) to 2.8 min (bands at 320 k-points) on 16 vCPUs (AMD EPYC), summing to 15 min.", "BoltzTraP2, band interpolation and Boltzmann transport, 4 runs (16 atoms, 28 bands): from 6 s (50 irreducible k-points) to 7 s (786 irreducible k-points) on 4 vCPUs (AMD EPYC), summing to 25 s.", "Together these used 3.9 vCPU-hours."]}}